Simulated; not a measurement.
{"formula": "TiVMo14", "space_group": "Cmmm", "property": "electric field gradients and quadrupole couplings", "method": {"name": "r²SCAN", "program": "dft", "known_error": "In our tests on 74 crystals, 83 quadrupole couplings of various elements lay typically 10% from the measured ones, and within 25% four times in five, though small ones can be far off."}, "notes": ["The gradients are for atoms at rest. Vzz is the tensor's principal value of largest size. A coupling is the size of eQVzz/h, for the isotope's tabulated quadrupole moment Q (Stone, IAEA, INDC(NDS)-0833, 2021). A site's number counts its element's sites in the structure's order."], "caution": "Some of these results are doubtful; see the notes after them.", "structure": {"cell": {"a": 6.281, "b": 8.887, "c": 8.876}, "sites": [["Ti", "2a", 0, 0, 0], ["V", "2b", 0.5, 0, 0], ["Mo", "2c", 0.5, 0, 0.5], ["Mo", "2d", 0, 0, 0.5], ["Mo", "4e", 0.25, 0.25, 0], ["Mo", "4f", 0.25, 0.25, 0.5], ["Mo", "8n", 0, 0.2498, 0.2477], ["Mo", "8o", 0.2518, 0, 0.2506]], "relaxed_in": "r²SCAN", "starting_structure": "a calculated one from the Alexandria database"}, "values": {"sites": {"Ti": {"Vzz_1e21_V_per_m2": -0.4, "asymmetry": 0.71, "isotope": "49Ti", "quadrupole_coupling_size_MHz": 2.41, "highest_NQR_line_MHz": 0.489}, "V": {"Vzz_1e21_V_per_m2": 0.43, "asymmetry": 0.87, "Vzz_axis": "along c", "isotope": "51V", "quadrupole_coupling_size_MHz": 0.545, "highest_NQR_line_MHz": 0.107}, "Mo1": {"Vzz_1e21_V_per_m2": 0.78, "asymmetry": 0.03, "isotope": "95Mo", "quadrupole_coupling_size_MHz": 0.413, "highest_NQR_line_MHz": 0.124}, "Mo2": {"Vzz_1e21_V_per_m2": null}, "Mo3": {"Vzz_1e21_V_per_m2": 1.92, "asymmetry": 0.16, "isotope": "95Mo", "quadrupole_coupling_size_MHz": 1.02, "highest_NQR_line_MHz": 0.304}, "Mo4": {"Vzz_1e21_V_per_m2": -0.5, "asymmetry": 0.6, "isotope": "95Mo", "quadrupole_coupling_size_MHz": 0.266, "highest_NQR_line_MHz": 0.075}, "Mo5": {"Vzz_1e21_V_per_m2": -0.44, "asymmetry": 0.12, "isotope": "95Mo", "quadrupole_coupling_size_MHz": 0.234, "highest_NQR_line_MHz": 0.07}, "Mo6": {"Vzz_1e21_V_per_m2": 1.33, "asymmetry": 0.35, "isotope": "95Mo", "quadrupole_coupling_size_MHz": 0.71, "highest_NQR_line_MHz": 0.208}}}, "ground_state": {"method": "r²SCAN", "program": "dft", "energy_above_hull_meV_per_atom": 11, "magnetic_order": "none"}, "notes_on_the_results": {"notes": ["In 10²¹ V/m², Vzz comes out as +0.19 (asymmetry 0.99) at Mo2. That isn't given as a value, since it changes much with the k-points.", "By Löwdin's projections, V's d orbitals hold 3.84 electrons, and dxy + dx²−y² − (dxz + dyz)/2 − dz² is +0.01, with z along the axis of Vzz. These counts move charge from anions to cations, so they compare only between sites with like neighbours, and to about 0.03 electron. A positive imbalance makes Vzz more positive, but uneven p orbitals, which aren't counted, often outweigh it.", "At Ti, Mo1, Mo3, Mo4, Mo5 and Mo6, a coarser mesh of k-points may change the gradient by up to a quarter, or by 0.04 × 10²¹ V/m² where it is small.", "Where the asymmetry is near 1, Vzz's sign and axis say little."]}, "run_times": {"this_property": ["r²SCAN single point with electric field gradients, 2 runs (16 atoms): 14 s (360 k-points) and 26 s (800 k-points) on 16 vCPUs (AMD EPYC).", "r²SCAN single point (16 atoms, 864 k-points): 35 s on 16 vCPUs (AMD EPYC).", "Together these used 20 vCPU-minutes."]}}